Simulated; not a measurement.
{"formula": "C15H13BrCl2N2O3", "space_group": "P-1", "property": "Bader charges", "method": {"name": "r²SCAN+rVV10, with Bader's analysis of the density", "program": "our DFT code", "known_error": "In our tests on over 100 crystals, our DFT code's and VASP's mean charges of an element differed by 0.01 e in the median, and by about 0.3 e at most, in perchlorates, where our DFT code's match a calculation with all the electrons."}, "notes": ["Sites are numbered by element in the order of the structure's list, and are given only where an element's atoms differ by 0.05 e or more.", "A Bader charge is not an oxidation state: in a salt it's usually smaller, and in an alloy it also counts how the atoms share the space.", "Our own script averages the atoms' charges, and gives any maximum of the density on a bond between two like atoms of a non-metal or metalloid to those atoms.", "The remaining notes are on the crystal's structure and ground state.", "In a crystal of molecules, the gap in r²SCAN+rVV10 was typically 35 to 45% narrower than by G₀W₀ in our tests."], "structure": {"cell": {"a": 3.804, "b": 12.344, "c": 16.699, "alpha": 73.91, "beta": 87.48, "gamma": 87.47}, "sites": [["C", "2i", 0.0117, 0.3858, 0.3359], ["C", "2i", 0.0607, 0.8469, 0.8876], ["C", "2i", 0.125, 0.1998, 0.0309], ["C", "2i", 0.1599, 0.316, 0.0014], ["C", "2i", 0.174, 0.3059, 0.2889], ["C", "2i", 0.201, 0.1852, 0.3422], ["C", "2i", 0.239, 0.155, 0.6899], ["C", "2i", 0.259, 0.1298, 0.9834], ["C", "2i", 0.3267, 0.3618, 0.9247], ["C", "2i", 0.3326, 0.2226, 0.6117], ["C", "2i", 0.374, 0.9378, 0.4178], ["C", "2i", 0.4202, 0.1753, 0.906], ["C", "2i", 0.4533, 0.2915, 0.8763], ["C", "2i", 0.4705, 0.8245, 0.4429], ["C", "2i", 0.4764, 0.0013, 0.3377], ["H", "2i", -0.0635, 0.4663, 0.2927], ["H", "2i", 0.0182, 0.306, 0.2352], ["H", "2i", 0.0586, 0.3704, 0.0386], ["H", "2i", 0.082, 0.1881, 0.7342], ["H", "2i", 0.1705, 0.9852, 0.802], ["H", "2i", 0.1942, 0.4015, 0.3798], ["H", "2i", 0.2229, 0.6494, 0.6281], ["H", "2i", 0.233, 0.0396, 0.0067], ["H", "2i", 0.2219, 0.9763, 0.4591], ["H", "2i", 0.3897, 0.7749, 0.5046], ["H", "2i", 0.4342, 0.3326, 0.2623], ["H", "2i", 0.5139, 0.1512, 0.2478], ["H", "2i", 0.4767, 0.8787, 0.1314], ["O", "2i", 0.0366, 0.9576, 0.8598], ["O", "2i", 0.0543, 0.1528, 0.4108], ["O", "2i", 0.2244, 0.7866, 0.8503], ["N", "2i", 0.3339, 0.0456, 0.7146], ["N", "2i", 0.3967, 0.1151, 0.3049], ["Br", "2i", 0.1827, 0.3761, 0.5796], ["Cl", "2i", 0.3533, 0.6526, 0.2206], ["Cl", "2i", 0.3769, 0.5056, 0.8901]], "relaxed_in": "r²SCAN+rVV10", "starting_structure": "a measured one from the Crystallography Open Database"}, "values": {"mean_charges_e": {"C": 0.33, "H": 0.15, "O": -1.24, "N": -1.34, "Br": -0.06, "Cl": -0.21}, "charges_of_unlike_sites_e": {"C1": -0.01, "C2": 1.67, "C3": 0.0, "C4": 0.03, "C5": -0.02, "C6": 1.5, "C7": 0.58, "C8": -0.02, "C9": 0.09, "C10": -0.09, "C11": 0.03, "C12": 0.02, "C13": 0.09, "C14": 0.03, "C15": 1.0, "H1": 0.03, "H2": 0.06, "H3": 0.12, "H4": 0.09, "H5": 0.63, "H6": 0.01, "H7": 0.01, "H8": 0.09, "H9": 0.15, "H10": 0.12, "H11": 0.04, "H12": 0.5, "H13": 0.1}, "mean_basin_volumes_Å3": {"C": 9.0, "H": 5.4, "O": 17.0, "N": 13.8, "Br": 35.9, "Cl": 28.0}}, "ground_state": {"method": "r²SCAN+rVV10", "program": "our DFT code", "energy_above_hull_meV_per_atom": 258, "magnetic_order": "none"}, "run_times": {"this_property": ["Our DFT code, r²SCAN+rVV10 single point with Bader charges (72 atoms, 60 k-points): 94 s on 16 vCPUs (Intel Xeon)."]}}